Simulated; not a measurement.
{"film": "NiSi", "face": "NiSi(111)", "precursor": "NiCp(NO)", "co_reactants": ["Si2H6"], "abbreviations": {"CpH": "cyclopentadiene, C5H6", "Cp": "cyclopentadienyl, C5H5"}, "about": "A calculated cycle of thermal atomic layer deposition (ALD), in growth on one face of the film itself, so it says nothing of nucleation on another material. Its values are calculated, and use a measurement only where they say so. The precursor and the process may never have been tried, and volatility wasn't calculated. * marks an adsorbed species, (g) a gas and (s) a solid. Formulas show which atoms are joined, and no multiple bonds.", "caveat": "In rev-vdW-DF2's tests of this slab with Cl, CO and an adatom, a finer k-mesh than the energies' moved an energy of adsorption by up to 0.01 eV (0.8%), a wider cell (where the site was the same) by 0.009 eV (0.7%), and more held layers by 0.03 eV (2.3%), where the percentages are of those energies' mean size.", "series": ["Thermal ALD on NiSi(111) with Si2H6, in which the metal's precursor changes", "Thermal ALD on NiSi(111) from NiCp(NO), in which the co-reactant changes", "Thermal ALD from NiCp(NO) and Si2H6, in which the film or its face changes"], "conditions": "NiCp(NO) at 10 Pa for 2 s, then Si2H6 at 100 Pa for 10 s, each followed by 5 s in vacuum.", "method": {"slab": "The slab was cut from the crystal at rev-vdW-DF2's lattice (a = 5.156, b = 3.364, c = 5.600 Å), and is 8.2 Å thick, with its lowest 57% of atoms held and Ni and Si outermost. In rev-vdW-DF2 it had the lowest surface energy, by only 1 to 3%, of 39 endings of 9 low-index faces that aren't polar, each in its smallest cell, at chemical potentials midway between those of the film's equilibria with its two neighbouring solids.", "dft": "Plane-wave PAW DFT in our DFT code. Each adsorbed fragment and each step was calculated alone on a slab about 11 to 14 Å wide. Learned potentials proposed poses and paths, and rev-vdW-DF2 gave the structures and the adsorbates' harmonic vibrations. r²SCAN+rVV10, optB88-vdW and RPBE are single points on those. optB88-vdW is close kin to rev-vdW-DF2, so their agreement shows little. RPBE has no dispersion, and can leave a molecule unbound on those structures, which acts as a false barrier to its landing, so its kinetics means little for bulky precursors.", "network": "The steps were listed by rule: the loss of each ligand, the scissions of small fragments, chosen transfers of H and of ligands, and the ways to volatile products. A step outside that list may be faster. A metal complex or silane that any of our cycles doses is taken only in the pose in which it lands, even where a step makes it on the face. Some have a form that is lower by 0.2 to about 2 eV, so such a step can be far too slow. A larger ligand breaks down only by the one or two routes that a rough search with the learned potential PET-MAD found easiest, and takes H in one order. That choice matters: for one Ru precursor, adding other cycles' carbon fragments cut the growth 7 to 600 times, and the precursor's own deposition thousands of times.", "rates": "Harmonic transition-state theory, on the adsorbates' own modes less a saddle's lowest, with those under 50 cm⁻¹ raised to that, and ideal gases with their full entropy. There's no tunnelling, and equivalent paths count once. Diffusion and a molecule's landing in its adsorbed state are assumed to have no barrier. An atom joins or leaves a solid, with no barrier, as a bare adatom. On a flat face a lone one usually lies well above the solid, so the last ligand may leave more easily at a real step or island. A metal atom can also do so with one of the face's O, as at a kink, and in a further run with one halogen. Either can give etching, which may or may not be real. Where DFT's layers of a compound film's own elements, or of Al or Zn, gather into islands, atoms also pass straight between those and the solids, which can speed etching as well as growth, though a step's values are a lone adatom's. Other atoms first have to leave theirs.", "simulation": "Our own mean-field rate equations, with 15 sites a nm² and nothing fitted to measurements, ran from the clean face for up to 100 cycles. Residues can go on building up for thousands, so even a growth that isn't marked as still changing may later fall, or stop. By-products never return, one with a metal, Si or B but no C or H leaves no faster than its vapour pressure in that functional allows (where it isn't also a reactant, and the calculated solids and 100 Pa of O2 can make it up; RPBE's is often many powers of ten above the others', and can give false etching), and the face keeps its structure. In a cycle, residues stay on top and block the face, and a solid that their chemical potentials favour is only noted. The precursor was also run by itself, on the steps that all its cycles on this face share, and once more with its metal's carbides, nitrides, oxides and phosphides free to grow and one atomic layer of the film within reach. Any carbon of its own can also become graphite, with no barrier, in a third such run, and in no other. In those three its own O, and its N except on a nitride, are crowded as its other fragments are. No other solid has a surface of its own, so the model can miss the growth of an oxide that ends a real window. The cycles ended sooner only where they repeated exactly, or were very slow to integrate. Any others are marked as still changing if their deposit varied by over 5% plus 0.005 atoms a nm² in the last 30, unless they swing. A swing's mean can depend on the time steps. The metal and each calculated compound of the film's two elements can grow, with no barrier to nucleation or to mixing, though a bare metal atom reaches a compound only through its pure solid, and one atomic layer of the earlier film can react in each cycle, or in the whole of a reactant's run by itself. Many windows rest on that depth. Si or B that nothing takes up stays adsorbed, so its dose limits itself by assumption. Bare foreign adatoms that are under 1e-20 a site name no solid, unless the face also holds islands of them, or bare carbon chains.", "crowding": "A fragment's binding weakens as in DFT's layers of it, or of one with the same two or more atoms other than H, and steeply beyond the densest, which a small cell can make too sharp for a large ligand. Any other, and NH3, is raised by the layer's spreading pressure times its van der Waals footprint, and if it's volatile by at most its binding. Any attraction in DFT's layers is left out, unless single atoms gather into islands. A gas with a calculated vapour pressure counts as volatile above 1e-4 Pa, a sharp switch that can itself start or stop the growth. Only this cycle's own layers lend their curves, so another cycle on this face may crowd the same fragment differently. A molecule that may lie on top of the layer takes almost no room, so one that evaporates slowly can pile up past a layer. A metal complex's saddle is raised as its reactants are, and any other by the mean of its two sides. There are no hydrogen bonds between unlike species, so NH3 and H2O are hindered too much. In 5678 of our rev-vdW-DF2 calculations of a fragment or a saddle in a layer of another, made after this rule was chosen, the mean rise was 0.52 eV, and 0.80 eV by this rule, whose mean error was 0.50 eV (77% of the rises' mean size). 40% of those layers were of O, CO, Cl or F, and 75% on pure metals. A full layer can jam, since a step's products need their whole size in it, which can give a false lack of growth. Growth can be very sensitive to those sizes: making one residue 7% smaller cut one cycle's a hundredfold, and giving fragments that differ only in H their own sizes, in place of one, moved some onsets by over 200 K, in several functionals alike. The model also assumes that H crowds only H, that bare metal atoms crowd only each other, that a co-reactant's own O, N, halogen, Si, B, Al or Zn species crowd only each other (but for O beside a halide or oxide precursor), and that all the rest crowd each other. In DFT's layers those groups do crowd each other. The assumption stands in for a real layer's defects and for reactions on top of it, so the groups' amounts can add up to more than a real face holds. One further run has a single group. Where a layer was calculated in two cells, and its lone fragment binds more strongly in the wider one than in the narrower, that gain counts as part of the crowding here, also for the fragments that take its curve, and so isn't in the printed steps."}, "checks_against_measurements": ["This model missed our pass mark against published processes (70% of each outcome right, and temperatures within 50 K, better than guessing their median and 75% in order). So did an earlier version, whose cases guided its changes. It ran at its own doses, on flat faces, and is fitted to no case, but wasn't built blind to any. Growth counted, self-limited or not, at any temperature that the paper tried, unless one foreign solid stayed favoured. The figures are rev-vdW-DF2's. Its new cases are too few for a pass. Of 6 processes that grew the metal, it grew it in 3, but all of those are just old cases with one more dose. In 6 that grew an oxide or a nitride, it grew no metal, but nothing else either. For 7 precursors, its temperatures of decomposition were a mean 219 K from the published ones (42% of the absolute temperature; +162 K with its sign), or 120 K (23%; +40 K) if their carbon can become graphite, against 85 K for guessing their median. Many of the published ones are only upper bounds, and one is disputed. On the old cases, which are no test of the changes, it grew the metal in 19 of the 24 that did (RPBE in 4, and rev-vdW-DF2 in 2 if every adsorbate crowds every other), and wrongly in 3 of the 11 that didn't. It was off by 78 K (16%; +58 K) in 18 lowest reported temperatures of growth, against 47 K for guessing, and by 267 K (50%; +255 K) in 8 of decomposition, or 126 K (24%; +37 K) with graphite, against 86 K. Temperatures outside 50 to 650 °C count as those ends, and without graphite 9 of the 15 precursors didn't decompose below 650 °C. Most of the processes that grew the metal burn the ligands of Ru, Rh or Ir, and none confirms the model's growth from a chloride, or of a silicide or an aluminide.", "Against the tabulated enthalpies of 26 whole reactions of 12 precursors (halides, carbonyls and RuO₄), for each molecule of precursor, the mean absolute error was 1.57 eV (47% of the mean size) in rev-vdW-DF2, 1.59 (47%) in r²SCAN+rVV10, 1.94 (57%) in optB88-vdW and 1.76 (52%) in RPBE. Every one was too far uphill in every method, so the methods' spread doesn't show this error. VASP repeated three of them in all but RPBE, and was a further 0.05 to 0.36 eV uphill (2% to 13% of the error). In rev-vdW-DF2, 93 differences between them of over 0.3 eV (5.1 on average) were 15% off, and 95% had the right sign. So rev-vdW-DF2 missed our pass mark (0.5 eV and 15%). For 3 that burn two precursors' ligands, the mean absolute error was 5.53 eV (8.9% of the mean size) in rev-vdW-DF2, 4.46 (7.1%) in r²SCAN+rVV10, 5.67 (9.1%) in optB88-vdW and 4.88 (7.8%) in RPBE. So rev-vdW-DF2 missed our pass mark (the same).", "Against 15 barriers of small molecules on Ru, Rh, Ir and NiAl, derived from measurements (three are those of functionals that match molecular beams, one of them RPBE), the mean absolute error was 0.41 eV (46% of the mean size) in rev-vdW-DF2, 0.50 (55%) in r²SCAN+rVV10, 0.35 (39%) in optB88-vdW and 0.16 (18%) in RPBE. On average rev-vdW-DF2 put the 7 from the gas 0.56 eV (77%) too low, the 5 splittings on the surface 0.29 eV (31%) too low and the 3 recombinations 0.28 eV (22%) too high. In rev-vdW-DF2, 29 differences between them of over 0.2 eV (0.87 on average) were 58% off, and 86% had the right sign. So rev-vdW-DF2 missed our pass mark (0.2 eV and 25%, with differences under 50% off and 85% right in sign). RPBE met it. Trends between faces are barely tested. No measured case had a halogen, a precursor or a large ligand, or was on Mo or a silicide.", "Against 9 binding energies of H, O and small molecules on Ru, Rh and Ir, derived from measurements, the mean absolute error was 0.33 eV (29% of the mean size) in rev-vdW-DF2, 0.49 (43%) in r²SCAN+rVV10, 0.33 (29%) in optB88-vdW and 0.29 (25%) in RPBE. In rev-vdW-DF2, all of them were too strong. RPBE's error is mostly that of NH₃ and two alkanes, which it binds too weakly or not at all. In rev-vdW-DF2, 7 differences between them of over 0.2 eV (0.61 on average) were 25% off, and 100% had the right sign. So rev-vdW-DF2 missed our pass mark (0.2 eV and 25%, with differences under 50% off and 85% right in sign). Trends between faces are barely tested. No measured case had a halogen, a precursor or a large ligand, or was on Mo or a compound."], "this_network": {"fragments": 72, "steps": {"with a saddle": 99, "with no saddle on their lowest proposed path": 3, "with an estimated top": 1}, "layers": 22}, "how_steps_are_given": "Each functional's list is the reaction energy and the barrier (electronic, in eV), and log10 of the rate constant per second at 200, 300 and 400 °C. All are for the bare face, and count from reactants that lie apart, so crowding changes them. A rate is the constant times each reactant's coverage, and a landing's is for one site at its dose's pressure. The bonds and the prefactor are rev-vdW-DF2's, and the prefactor goes with the electronic barrier at 300 °C. The lists of fastest steps rank only scissions, chosen transfers and desorption, and not additions or most other reverse steps, which may be faster.", "cycle": {"simulation": "rev-vdW-DF2's at 600 °C", "outcome": "self-limited growth, off the film's composition, with solid C favoured", "its mean cycle's balance for each Ni atom, to two figures, without traces but with side reactions, which an endless supply of gas can make huge": "NiCp(NO)(g) + Si2H6(g) → NiSi2(s) + 0.29 CpH(g) + 0.97 C2H2(g) + 0.63 HCN(g) + 0.99 CO(g) + 3.4 H2(g) + 0.18 N2(g)", "route": "One closed route along that cycle's net flows, for one unit of NiSi2. Others run beside it, so its net reaction needn't be the balance.", "net": {"reaction": "NiCp(NO)(g) + Si2H6(g) → NiSi2(s) + 1/3 CpH(g) + 2/3 C2H2(g) + HCN(g) + CO(g) + 10/3 H2(g)", "electronic energy, and free energy at 200, 300 and 400 °C with each gas at 1 bar, in eV": {"rev-vdW-DF2": [0.23, -2.81, -3.37, -3.93], "r²SCAN+rVV10": [0.23, -2.8, -3.36, -3.92], "optB88-vdW": [0.3, -2.74, -3.29, -3.86], "RPBE": [0.44, -2.6, -3.15, -3.72]}, "agreement": "The functionals agree on the sign at 300 °C, where they differ by up to 0.22 eV, or 7% of its mean size.", "by_other_methods": {"about": "Enthalpy at 298 K, partly from measurement. The gases and the solid's free atoms are in each method, in Gaussians, with rev-vdW-DF2's vibrations. The atoms condense by their elements' measured enthalpies of sublimation (CRC Handbook, 2000), and a compound forms from its elements in rev-vdW-DF2. It has no spin–orbit coupling, whose lowering of a heavy atom would put deposition further downhill. No rate or simulation uses it. Against the tabulated enthalpies of 12 reductions of gaseous halides and oxides by H₂, the mean absolute error was 0.46 eV (20% of the mean size) in ωB97M-V, 0.55 (23%) in ωB97M(2) and 0.35 (15%) in CCSD(T). So ωB97M-V missed our pass mark (0.5 eV and 15%). On the 26 reactions by which the slabs' methods were checked, the mean absolute error was 0.72 eV (21% of the mean size) in ωB97M-V, 0.85 (25%) in ωB97M(2) and 0.32 (9.4%) in CCSD(T). On the 3 that burn ligands, the mean absolute error was 1.68 eV (2.7% of the mean size) in ωB97M-V, 1.68 (2.7%) in ωB97M(2) and 0.32 (2.1%) in CCSD(T) (on the 1 that gave a value). No scored case had Rh or Ir. The double hybrid ωB97M(2) can break down on Ni and Co complexes: it gives 4.0 eV for Ni(CO)4 → Ni + 4 CO, over twice CCSD(T)'s 1.9. No scored case had Co.", "enthalpy_at_25_°C_eV": {"CCSD(T)": -1.05, "ωB97M-V": -2.03, "ωB97M(2)": -0.36}}}, "doses": [{"dose": "NiCp(NO)", "sum": "NiCp(NO)(g) + 7/3 Si* → NiSi2(s) + 1/3 cyclo[CH(Si)CHCHCHCH]* + 2/3 C2H2(g) + HCN(g) + CO(g) + 1/2 H2(g)", "steps": [{"step": "NiCp(NO)(g) → NiCp(NO)*", "rev-vdW-DF2": [-2.77, 0.0, 3.8, 3.8, 3.7], "r²SCAN+rVV10": [-3.27, 0.0, 3.8, 3.8, 3.7], "optB88-vdW": [-2.86, 0.0, 3.8, 3.8, 3.7], "RPBE": [-1.33, 0.0, 3.8, 3.8, 3.7]}, {"step": "NiCp(NO)* → Ni(Cp)* + NO*", "rev-vdW-DF2": [-0.96, 0.27, 10.0, 10.4, 10.8], "r²SCAN+rVV10": [-1.04, 0.36, 9.0, 9.6, 10.1], "optB88-vdW": [-0.95, 0.28, 9.8, 10.3, 10.7], "RPBE": [-0.72, 0.31, 9.5, 10.1, 10.5], "bonds_at_the_saddle": "Ni–N 2.27 Å", "log10_prefactor": 12.8}, {"step": "Ni(Cp)* → Ni* + (Cp)*", "rev-vdW-DF2": [-0.29, 1.06, 1.6, 3.6, 4.9], "r²SCAN+rVV10": [-0.38, 1.1, 1.3, 3.3, 4.7], "optB88-vdW": [-0.23, 1.04, 1.9, 3.8, 5.2], "RPBE": [-0.02, 1.24, -0.3, 2.0, 3.6], "bonds_at_the_saddle": "Ni–C 2.95 Å", "log10_prefactor": 12.9}, {"step": "(Cp)* → cyclo[CCHCHCHCH]* + H*", "times": "2/3", "rev-vdW-DF2": [0.35, 1.64, -2.6, 0.2, 2.2], "r²SCAN+rVV10": [0.31, 1.68, -3.1, -0.1, 1.9], "optB88-vdW": [0.28, 1.65, -2.8, 0.1, 2.1], "RPBE": [0.14, 1.78, -4.1, -1.0, 1.1], "bonds_at_the_saddle": "C–H 1.87 Å", "log10_prefactor": 14.6}, {"step": "(Cp)* + Si* → cyclo[CH(Si)CHCHCHCH]*", "times": "1/3", "rev-vdW-DF2": [0.59, 0.95, 3.8, 5.6, 6.9], "r²SCAN+rVV10": [0.7, 1.14, 1.8, 4.0, 5.5], "optB88-vdW": [0.51, 0.9, 4.4, 6.1, 7.3], "RPBE": [0.54, 0.79, 5.6, 7.1, 8.1], "bonds_at_the_saddle": "Si–C 2.34 Å", "log10_prefactor": 14.0}, {"step": "cyclo[CCHCHCHCH]* → cyclo[CCCHCHCH]* + H*", "times": "2/3", "rev-vdW-DF2": [-0.51, 0.87, 5.7, 7.0, 7.9], "r²SCAN+rVV10": [-0.6, 0.93, 5.0, 6.5, 7.5], "optB88-vdW": [-0.53, 0.92, 5.1, 6.6, 7.6], "RPBE": [-0.54, 0.88, 5.5, 6.8, 7.8], "bonds_at_the_saddle": "C–H 1.49 Å", "log10_prefactor": 14.6}, {"step": "cyclo[CCCHCHCH]* → CHCHCHCC*", "times": "2/3", "rev-vdW-DF2": [0.7, 2.16, -9.4, -5.5, -2.7], "r²SCAN+rVV10": [0.67, 2.22, -10.1, -6.0, -3.2], "optB88-vdW": [0.69, 2.11, -8.9, -5.1, -2.4], "RPBE": [0.99, 2.29, -10.8, -6.7, -3.7], "bonds_at_the_saddle": "C–C 2.09 Å", "log10_prefactor": 13.5}, {"step": "CHCHCHCC* → CHCHCH* + C2*", "times": "2/3", "rev-vdW-DF2": [-0.01, 1.52, -3.0, -0.2, 1.7], "r²SCAN+rVV10": [-0.2, 1.47, -2.4, 0.2, 2.1], "optB88-vdW": [-0.03, 1.54, -3.2, -0.4, 1.6], "RPBE": [-0.01, 1.61, -3.9, -1.0, 1.1], "bonds_at_the_saddle": "C–C 2.18 Å", "log10_prefactor": 13.2}, {"step": "CHCHCH* → C2H2* + CH*", "times": "2/3", "rev-vdW-DF2": [0.18, 1.6, -3.5, -0.6, 1.4], "r²SCAN+rVV10": [0.06, 1.6, -3.4, -0.6, 1.4], "optB88-vdW": [0.27, 1.67, -4.2, -1.2, 0.9], "RPBE": [0.25, 1.78, -5.3, -2.2, 0.1], "bonds_at_the_saddle": "C–C 2.24 Å", "log10_prefactor": 13.5}, {"step": "C2H2* → C2H2(g)", "times": "2/3", "rev-vdW-DF2": [2.81, 2.81, -11.8, -6.8, -3.2], "r²SCAN+rVV10": [3.17, 3.17, -15.7, -9.9, -5.9], "optB88-vdW": [2.72, 2.72, -10.8, -5.9, -2.5], "RPBE": [2.24, 2.24, -5.7, -1.7, 1.1], "log10_prefactor": 18.0}, {"step": "C2* → 2 C*", "times": "2/3", "rev-vdW-DF2": [0.35, 1.96, -7.2, -3.6, -1.1], "r²SCAN+rVV10": [0.06, 2.13, -9.0, -5.1, -2.3], "optB88-vdW": [0.35, 1.92, -6.8, -3.3, -0.8], "RPBE": [0.31, 1.99, -7.5, -3.8, -1.3], "bonds_at_the_saddle": "C–C 2.45 Å", "log10_prefactor": 13.6}, {"step": "NO* → N* + O*", "rev-vdW-DF2": [-2.54, 0.16, 11.7, 11.9, 12.1], "r²SCAN+rVV10": [-2.74, 0.22, 11.0, 11.4, 11.7], "optB88-vdW": [-2.61, 0.11, 12.2, 12.3, 12.5], "RPBE": [-2.57, 0.16, 11.6, 11.9, 12.1], "bonds_at_the_saddle": "N–O 1.80 Å", "log10_prefactor": 13.3}, {"step": "CH* → C* + H*", "times": "2/3", "rev-vdW-DF2": [0.42, 1.76, -4.0, -1.0, 1.2], "r²SCAN+rVV10": [0.24, 1.87, -5.2, -1.9, 0.4], "optB88-vdW": [0.39, 1.78, -4.2, -1.2, 1.0], "RPBE": [0.43, 1.78, -4.2, -1.2, 1.0], "bonds_at_the_saddle": "C–H 1.73 Å", "log10_prefactor": 14.5}, {"step": "C* + N* → CN*", "rev-vdW-DF2": [-0.04, 1.46, -2.2, 0.5, 2.4], "r²SCAN+rVV10": [0.16, 1.75, -5.3, -2.0, 0.2], "optB88-vdW": [0.02, 1.47, -2.3, 0.4, 2.3], "RPBE": [0.02, 1.53, -3.0, -0.2, 1.8], "bonds_at_the_saddle": "C–N 2.06 Å", "log10_prefactor": 13.3}, {"step": "CN* + H* → HCN*", "rev-vdW-DF2": [-0.37, 1.0, 3.0, 4.8, 6.1], "r²SCAN+rVV10": [-0.32, 1.09, 2.1, 4.1, 5.5], "optB88-vdW": [-0.37, 1.05, 2.5, 4.4, 5.8], "RPBE": [-0.4, 1.07, 2.3, 4.3, 5.6], "bonds_at_the_saddle": "C–H 1.97 Å", "log10_prefactor": 13.6}, {"step": "HCN* → HCN(g)", "rev-vdW-DF2": [2.14, 2.14, -4.6, -0.8, 1.9], "r²SCAN+rVV10": [2.41, 2.41, -7.6, -3.2, -0.1], "optB88-vdW": [2.06, 2.06, -3.8, -0.1, 2.5], "RPBE": [1.33, 1.33, 3.9, 6.3, 7.9], "log10_prefactor": 18.0}, {"step": "C* + O* → CO*", "rev-vdW-DF2": [1.06, 2.01, -8.1, -4.3, -1.7], "r²SCAN+rVV10": [1.48, 2.35, -11.7, -7.3, -4.3], "optB88-vdW": [1.08, 2.03, -8.2, -4.5, -1.8], "RPBE": [0.68, 2.07, -8.6, -4.8, -2.1], "bonds_at_the_saddle": "C–O 2.00 Å", "log10_prefactor": 13.4}, {"step": "CO* → CO(g)", "rev-vdW-DF2": [1.01, 1.01, 5.8, 7.6, 8.7], "r²SCAN+rVV10": [1.08, 1.08, 5.2, 7.0, 8.3], "optB88-vdW": [0.98, 0.98, 6.2, 7.8, 9.0], "RPBE": [0.68, 0.68, 9.4, 10.5, 11.2], "log10_prefactor": 16.5}, {"step": "2 H* → H2*", "times": "1/2", "rev-vdW-DF2": [1.15, 1.33, -0.4, 2.0, 3.7], "r²SCAN+rVV10": [1.43, 1.52, -2.3, 0.4, 2.3], "optB88-vdW": [1.15, 1.39, -1.0, 1.5, 3.2], "RPBE": [1.08, 1.35, -0.6, 1.8, 3.5], "bonds_at_the_saddle": "H–H 0.88 Å", "log10_prefactor": 13.7}, {"step": "H2* → H2(g)", "times": "1/2", "rev-vdW-DF2": [0.07, 0.07, 10.9, 10.9, 10.8], "r²SCAN+rVV10": [0.06, 0.06, 11.0, 11.0, 10.9], "optB88-vdW": [0.08, 0.08, 10.7, 10.7, 10.7], "RPBE": [-0.02, 0.0, 11.8, 11.6, 11.4], "log10_prefactor": 11.5}, {"step": "Ni* → Ni(s)", "reaction_energy_eV": {"rev-vdW-DF2": 0.51, "r²SCAN+rVV10": 0.51, "optB88-vdW": 0.49, "RPBE": 0.59}}, {"step": "1/2 Ni(s) + Si* → 1/2 NiSi2(s)", "times": "2", "reaction_energy_eV": {"rev-vdW-DF2": -0.02, "r²SCAN+rVV10": 0.07, "optB88-vdW": -0.04, "RPBE": 0.0}}]}, {"dose": "Si2H6", "sum": "1/3 cyclo[CH(Si)CHCHCHCH]* + Si2H6(g) → 1/3 CpH(g) + 17/6 H2(g) + 7/3 Si*", "steps": [{"step": "cyclo[CH(Si)CHCHCHCH]* → (Cp)* + Si*", "times": "1/3", "rev-vdW-DF2": [-0.59, 0.37, 10.1, 10.8, 11.3], "r²SCAN+rVV10": [-0.7, 0.44, 9.3, 10.1, 10.7], "optB88-vdW": [-0.51, 0.39, 9.8, 10.6, 11.1], "RPBE": [-0.54, 0.25, 11.4, 11.8, 12.2], "bonds_at_the_saddle": "Si–C 2.34 Å", "log10_prefactor": 14.0}, {"step": "Si2H6(g) → Si2H6*", "rev-vdW-DF2": [-0.45, 0.0, 5.0, 5.0, 4.7], "r²SCAN+rVV10": [-0.6, 0.0, 5.0, 5.0, 4.9], "optB88-vdW": [-0.31, 0.0, 4.3, 3.8, 3.6], "RPBE": [0.38, 0.38, -3.0, -2.2, -1.6]}, {"step": "Si2H6* → SiH3SiH2* + H*", "note": "Its lowest proposed path had no saddle. Any further barrier is the height of a pose on that path over the lowest one.", "rev-vdW-DF2": [-1.25, 0.0, 13.0, 13.1, 13.1], "r²SCAN+rVV10": [-1.34, 0.0, 13.0, 13.1, 13.1], "optB88-vdW": [-1.45, 0.0, 13.0, 13.1, 13.1], "RPBE": [-1.41, 0.0, 13.0, 13.1, 13.1], "log10_prefactor": 13.1}, {"step": "SiH3SiH2* → SiH2* + SiH3*", "rev-vdW-DF2": [-0.59, 0.11, 10.5, 10.7, 10.8], "r²SCAN+rVV10": [-0.69, 0.06, 11.1, 11.2, 11.2], "optB88-vdW": [-0.55, 0.29, 8.6, 9.1, 9.5], "RPBE": [-0.55, 0.3, 8.5, 9.0, 9.4], "bonds_at_the_saddle": "Si–Si 3.02 Å", "log10_prefactor": 11.7}, {"step": "SiH3* → SiH2* + H*", "rev-vdW-DF2": [-0.44, 0.41, 8.4, 9.1, 9.5], "r²SCAN+rVV10": [-0.56, 0.31, 9.4, 9.9, 10.3], "optB88-vdW": [-0.39, 0.54, 7.0, 7.9, 8.6], "RPBE": [-0.4, 0.5, 7.4, 8.2, 8.8], "bonds_at_the_saddle": "Si–H 2.18 Å", "log10_prefactor": 12.6}, {"step": "SiH2* → SiH* + H*", "times": "2", "rev-vdW-DF2": [-0.92, 0.3, 9.6, 10.0, 10.4], "r²SCAN+rVV10": [-1.16, 0.25, 10.1, 10.5, 10.8], "optB88-vdW": [-0.81, 0.41, 8.3, 9.0, 9.5], "RPBE": [-0.87, 0.34, 9.1, 9.6, 10.0], "bonds_at_the_saddle": "Si–H 1.81 Å", "log10_prefactor": 12.7}, {"step": "SiH* → Si* + H*", "times": "2", "rev-vdW-DF2": [-0.28, 0.56, 7.5, 8.5, 9.2], "r²SCAN+rVV10": [-0.32, 0.56, 7.5, 8.5, 9.2], "optB88-vdW": [-0.27, 0.62, 6.9, 8.0, 8.8], "RPBE": [-0.26, 0.6, 7.1, 8.2, 8.9], "bonds_at_the_saddle": "Si–H 2.02 Å", "log10_prefactor": 13.5}, {"step": "(Cp)* + H* → CpH*", "times": "1/3", "rev-vdW-DF2": [0.35, 1.22, 0.4, 2.6, 4.1], "r²SCAN+rVV10": [0.45, 1.38, -1.3, 1.2, 3.0], "optB88-vdW": [0.37, 1.24, 0.2, 2.4, 4.0], "RPBE": [0.32, 1.19, 0.7, 2.9, 4.4], "bonds_at_the_saddle": "C–H 1.46 Å", "log10_prefactor": 13.3}, {"step": "CpH* → CpH(g)", "times": "1/3", "rev-vdW-DF2": [1.98, 1.98, -1.5, 2.1, 4.6], "r²SCAN+rVV10": [2.3, 2.3, -4.9, -0.7, 2.2], "optB88-vdW": [1.89, 1.89, -0.5, 2.9, 5.2], "RPBE": [0.78, 0.78, 11.3, 12.7, 13.1], "log10_prefactor": 19.5}, {"step": "2 H* → H2*", "times": "17/6", "values": "as above"}, {"step": "H2* → H2(g)", "times": "17/6", "values": "as above"}]}]}, "competing_reactions": {"fastest_steps_of_each_reactant_and_ligand": {"NiCp(NO)*": [{"step": "NiCp(NO)* → Ni(Cp)* + NO*", "values": "as above"}, {"step": "NiCp(NO)* → Ni(NO)* + (Cp)*", "note": "Its top is the highest of several saddles.", "rev-vdW-DF2": [-0.54, 1.15, 0.8, 2.9, 4.3], "r²SCAN+rVV10": [-0.52, 1.25, -0.2, 2.0, 3.6], "optB88-vdW": [-0.38, 1.18, 0.5, 2.6, 4.1], "RPBE": [-0.55, 1.53, -3.2, -0.4, 1.5], "bonds_at_the_saddle": "Ni–C 2.55 Å", "log10_prefactor": 13.0}, {"step": "NiCp(NO)* → Ni(cyclo[CCHCHCHCH])(NO)* + H*", "rev-vdW-DF2": [-0.09, 1.66, -3.0, -0.2, 1.8], "r²SCAN+rVV10": [-0.23, 1.68, -3.2, -0.4, 1.6], "optB88-vdW": [-0.08, 1.76, -4.0, -1.1, 1.0], "RPBE": [0.14, 1.93, -5.8, -2.5, -0.2], "bonds_at_the_saddle": "C–H 1.59 Å", "log10_prefactor": 14.4}, {"step": "NiCp(NO)* → NiCp(NO)(g)", "rev-vdW-DF2": [2.77, 2.77, -11.4, -6.4, -2.9], "r²SCAN+rVV10": [3.27, 3.27, -16.7, -10.8, -6.6], "optB88-vdW": [2.86, 2.86, -12.4, -7.2, -3.6], "RPBE": [1.33, 1.33, 3.9, 6.3, 7.9], "log10_prefactor": 17.9}], "Si2H6*": [{"step": "Si2H6* → SiH3SiH2* + H*", "values": "as above"}, {"step": "Si2H6* → Si2H6(g)", "rev-vdW-DF2": [0.45, 0.45, 12.2, 12.9, 13.1], "r²SCAN+rVV10": [0.6, 0.6, 10.6, 11.6, 12.3], "optB88-vdW": [0.31, 0.31, 13.0, 13.1, 13.1], "RPBE": [-0.38, 0.0, 13.0, 13.1, 13.1], "log10_prefactor": 16.9}, {"step": "Si2H6* → 2 SiH3*", "rev-vdW-DF2": [-1.41, 0.53, 7.5, 8.5, 9.1], "r²SCAN+rVV10": [-1.47, 0.53, 7.6, 8.5, 9.1], "optB88-vdW": [-1.6, 0.59, 6.9, 8.0, 8.7], "RPBE": [-1.56, 0.62, 6.6, 7.7, 8.4], "bonds_at_the_saddle": "Si–Si 2.72 Å", "log10_prefactor": 13.1}], "(Cp)*": [{"step": "(Cp)* → cyclo[CCHCHCHCH]* + H*", "values": "as above"}, {"step": "(Cp)* → CHCHCHCHCH*", "rev-vdW-DF2": [0.45, 1.62, -3.4, -0.5, 1.6], "r²SCAN+rVV10": [0.36, 1.63, -3.6, -0.6, 1.5], "optB88-vdW": [0.39, 1.65, -3.7, -0.7, 1.4], "RPBE": [0.47, 1.68, -4.0, -1.0, 1.1], "bonds_at_the_saddle": "C–C 2.28 Å", "log10_prefactor": 13.8}], "NO*": [{"step": "NO* → N* + O*", "values": "as above"}, {"step": "NO* → NO(g)", "rev-vdW-DF2": [2.82, 2.82, -12.1, -7.0, -3.4], "r²SCAN+rVV10": [2.98, 2.98, -13.9, -8.5, -4.7], "optB88-vdW": [2.85, 2.85, -12.4, -7.2, -3.6], "RPBE": [1.91, 1.91, -2.4, 1.0, 3.4], "log10_prefactor": 17.8}]}, "the_precursor_alone": {"about": "One dose and purge of the precursor on the clean face at 400 °C, in rev-vdW-DF2's simulation.", "gases_given_off_less_taken_up_per_nm2": {"NiCp(NO)(g)": -7.1, "N2(g)": 3.4, "CpH(g)": 2.5, "H2(g)": 0.68, "C2H2(g)": 0.14}, "left_on_each_nm2": {"O*": 7.1, "Ni*": 2.7, "cyclo[CH(Si)CHCHCHCH]*": 2.5, "cyclo[CCCHCHCH]*": 1.9, "N*": 0.23, "CHCHCH*": 0.14}, "one_of_its_routes": "NiCp(NO)(g) → Ni* + 2/3 CpH(g) + 1/3 cyclo[CCCHCHCH]* + 1/2 N2(g) + O*", "steps": [{"step": "NiCp(NO)(g) → NiCp(NO)*", "values": "as above"}, {"step": "NiCp(NO)* → Ni(Cp)* + NO*", "values": "as above"}, {"step": "Ni(Cp)* → Ni* + (Cp)*", "times": "2/3", "values": "as above"}, {"step": "Ni(Cp)* → Ni(cyclo[CCHCHCHCH])* + H*", "times": "1/3", "rev-vdW-DF2": [-0.15, 1.59, -2.7, -0.2, 1.7], "r²SCAN+rVV10": [-0.31, 1.61, -3.0, -0.4, 1.5], "optB88-vdW": [-0.12, 1.62, -3.1, -0.4, 1.4], "RPBE": [-0.04, 1.89, -6.0, -2.8, -0.6], "bonds_at_the_saddle": "C–H 1.36 Å", "log10_prefactor": 13.8}, {"step": "Ni(cyclo[CCHCHCHCH])* → Ni* + cyclo[CCHCHCHCH]*", "times": "1/3", "rev-vdW-DF2": [0.21, 0.93, 3.7, 5.4, 6.5], "r²SCAN+rVV10": [0.24, 1.13, 1.6, 3.6, 5.0], "optB88-vdW": [0.18, 0.84, 4.7, 6.2, 7.2], "RPBE": [0.15, 0.96, 3.4, 5.1, 6.3], "bonds_at_the_saddle": "Ni–C 2.08 Å", "log10_prefactor": 13.5}, {"step": "cyclo[CCHCHCHCH]* → cyclo[CCCHCHCH]* + H*", "times": "1/3", "values": "as above"}, {"step": "(Cp)* + H* → CpH*", "times": "2/3", "values": "as above"}, {"step": "CpH* → CpH(g)", "times": "2/3", "values": "as above"}, {"step": "NO* → N* + O*", "values": "as above"}, {"step": "2 N* → N2*", "times": "1/2", "rev-vdW-DF2": [1.13, 2.21, -10.1, -6.0, -3.1], "r²SCAN+rVV10": [1.26, 2.37, -11.8, -7.4, -4.3], "optB88-vdW": [1.23, 2.24, -10.4, -6.2, -3.3], "RPBE": [1.17, 2.2, -9.9, -5.9, -3.0], "bonds_at_the_saddle": "N–N 2.04 Å", "log10_prefactor": 13.4}, {"step": "N2* → N2(g)", "times": "1/2", "rev-vdW-DF2": [0.29, 0.29, 13.0, 13.1, 13.1], "r²SCAN+rVV10": [0.42, 0.42, 12.9, 13.1, 13.1], "optB88-vdW": [0.25, 0.25, 13.0, 13.1, 13.1], "RPBE": [-0.59, 0.0, 13.0, 13.1, 13.1], "log10_prefactor": 15.6}]}, "by_thermodynamics": {"about": "Each reactant's most favourable overall reaction by itself or with the film, whatever its rate, among the calculated solids and this network's gases, by rev-vdW-DF2's free energy at 300 °C.", "NiCp(NO)": {"reaction": "27/2 NiSi(s) + NiCp(NO)(g) → 29/4 Ni2Si(s) + 1/4 Si3N4(s) + 1/2 SiO2(s) + 5 SiC(s) + 5/2 H2(g)", "electronic energy, and free energy at 200, 300 and 400 °C with each gas at 1 bar, in eV": {"rev-vdW-DF2": [-8.32, -9.11, -9.18, -9.25], "r²SCAN+rVV10": [-9.8, -10.59, -10.66, -10.72], "optB88-vdW": [-8.98, -9.77, -9.84, -9.9], "RPBE": [-5.87, -6.66, -6.74, -6.8]}, "agreement": "The functionals agree on the sign at 300 °C, where they differ by up to 3.92 eV, or 43% of its mean size."}, "Si2H6": {"reaction": "2 NiSi(s) + Si2H6(g) → 2 NiSi2(s) + 3 H2(g)", "electronic energy, and free energy at 200, 300 and 400 °C with each gas at 1 bar, in eV": {"rev-vdW-DF2": [-0.56, -1.57, -1.75, -1.94], "r²SCAN+rVV10": [-0.69, -1.7, -1.88, -2.07], "optB88-vdW": [-0.3, -1.3, -1.49, -1.68], "RPBE": [-0.16, -1.17, -1.35, -1.54]}, "agreement": "The functionals agree on the sign at 300 °C, where they differ by up to 0.53 eV, or 33% of its mean size."}}, "decomposition_in_the_gas": {"method": "Single points in Gaussian bases in our DFT code, on PBE0-D3(BJ) structures, for the single steps that a search with the learned potential OrbMol-v2 found likeliest. Saddles have transition-state theory's rates, and bonds that break without one a ceiling, from rejoining at every collision. The rates are for 10 Pa of the vapour in 100 Pa of N2, and are forward ones alone, so less is lost where the products rejoin. Surfaces, chains and routes of several steps aren't counted, and can be far faster. Against 5 measured rates of silanes' and aluminium alkyls' eliminations at high pressure, the rates were off by a mean factor of 18.1 in ωB97M-V, 19.8 in PBE0-D3(BJ) and 86.0 in r²SCAN-D4. As free-energy barriers, in ωB97M-V, 8 differences between them of over 0.2 eV (0.68 on average) were 29% off, and 100% had the right sign. So ωB97M-V missed our pass mark (tenfold, with differences under 50% off and 85% right in sign). No transition metal's rate was checked, nor the slowing at low pressure. These rates aren't in the simulation.", "NiCp(NO)": {"fastest_at_400_°C": "NiCp(NO) → NiCp + NO", "doubts": ["Some of these results are doubtful; see the notes after them."], "log10 of a ceiling on the calculated channels' forward rate per second at 200, 300 and 400 °C": {"ωB97M-V": [-5.5, -1.3, 1.3], "PBE0-D3(BJ)": [-10.2, -5.0, -1.4], "r²SCAN-D4": [-22.2, -14.8, -9.7], "ωB97M(2)": [-17.9, -11.3, -6.7], "CCSD(T)": [-17.3, -10.8, -6.3]}, "notes_on_the_results": {"doubts": ["ωB97M-V's energy of NiCp(NO) → NiCp + NO is 108 kJ/mol below CCSD(T)'s 351 (both electronic), so the main value is unsure."]}}, "Si2H6": {"fastest_at_400_°C": "Si2H6 → SiH4 + SiH2", "doubts": ["Some of these results are doubtful; see the notes after them."], "log10 of the calculated channels' forward rate per second at 200, 300 and 400 °C": {"ωB97M-V": [-7.6, -3.8, -1.2], "PBE0-D3(BJ)": [-9.8, -5.4, -2.5], "r²SCAN-D4": [-9.9, -5.5, -2.6], "ωB97M(2)": [-8.0, -4.1, -1.5], "CCSD(T)": [-8.0, -4.1, -1.5]}, "notes_on_the_results": {"doubts": ["This molecule is one of the check's. At 327 °C and high pressure, ωB97M-V's rate for single molecules is 25 times too fast."]}}}}, "simulated_growth": {"about": "Simulated every 25 °C. Growth is the metal's atoms a nm² in the last cycle, and counts from 0.15. It's unlimited, as in chemical vapour deposition, if it's over 30 or if a dose of the precursor by itself still deposits over a quarter as much after 200 to 1,900 s of it, on the shared steps, which lack any traps or routes that this cycle's add. That deposit may then still be changing, by tenfold or more. What one reactant deposits otherwise is named at about that share, and etching is a net loss of the metal. Such rates assume an endless supply of gas. Self-limited growth needn't be saturated, since the cycle may clear the residues that stop a reactant by itself. A window is where growth is self-limited, the metal's share of the deposit is within 9 at.% of the film's, the precursor doesn't go on depositing with its residues, and no foreign solid is named. One is named only if it's favoured at the end of every dose (in unlimited growth, of the precursor's), among the elements and the incomplete set of compounds, nearly all binary, that were calculated. The face also has to hold over one atom a nm² of each of its foreign elements, even if only in whole ligands, so a solid may be favoured within a window too. Of several, the one that gains most for each of its atoms is named, though another may be more stable. Where the cycles swing, and no solid passes that test in all of them, one that passes it in over half of them is named. Wherever growth passed those tests as self-limited, up to five cycles were also run with the precursor's dose 100 times as long, and likewise with that of any co-reactant with Al or Zn. The precursor's part of a deposit is its metal, and that co-reactant's is all the rest. Unless that part was then under 4.5 atoms a nm², or under 7.5 times the usual growth, whole runs followed with the dose 10 and 100 times as long, and one that swings gives its mean. A rise from one length to the next is steep if each usual dose's length adds over 0.15 atoms a nm², and over a quarter of the usual growth. Growth doesn't count as self-limited where that part passes 45 atoms a nm² (80 for the precursor on a metal, with a co-reactant of Si or B, or with one of Al or Zn where the precursor alone deposits under 0.15) with or after a steep rise, even if it then levels off. Where the hundredfold dose gave under 45, but over 13.5 and over 22.5 times the usual growth, a dose 1,000 times as long was run too, which counts only if its own rise is steep. All those runs start from the clean face, which a longer dose can poison sooner, so a rise can be missed. The amounts are given up to 400 °C, and not for the further runs. All four functionals put every checked deposition from a halide, a carbonyl or RuO4 too far uphill, by about half of its enthalpy's mean size, so a lack of growth, or etching, may be false even where they agree.", "doubt": "The precursor's carbon has no sink in the model's main runs, so any that stays shuts the face, and limits the growth by assumption. A lack of deposition by the precursor alone, or a window's upper end, is therefore no sign that it's stable. In the other limit, if its carbon can also become graphite with no barrier, which may be too easy, the precursor alone still stops up to 650 °C in rev-vdW-DF2. Other residues, or fragments that don't reach bare C, can still shut the face, so that is no sign of stability either. Near or below the simulated amounts of N* and O*, DFT's layers rebuild the face or react, so their saturation is unsure, and a real face may go on reacting.", "rev-vdW-DF2": {"outcomes": {"50 to 275 °C": "no growth of NiSi, with solid Si3N4 favoured", "300 to 500 °C": "no growth of NiSi, with solid SiO2 favoured", "525 to 575 °C": "no growth of NiSi, with solid C favoured", "600 to 650 °C": "self-limited growth, off the film's composition, with solid C favoured"}, "°C": [100, 150, 200, 250, 300, 350, 400], "Ni in a cycle": [0, 0, 0, 0.012, 0.0085, 0, 0], "Si in a cycle": [0, 0, 0, 0.024, 0.017, 0, 0], "Ni from the precursor alone, with no sink for its carbon": [0, 0, 0, 0.013, 0, 0, 0], "Ni from the precursor alone, if its residues can form solids, and its carbon graphite, with no barrier": [0, 0, 0, 0.013, 0, 0, 0], "still_changing_in_the_last_cycle": "75, 275 to 300 and 525 °C", "earlier_cycles_that_did_grow_where_the_last_doesn't,_if_ten_or_more": {"75 °C": 11}, "where_the_layer_swings_from_cycle_to_cycle_so_that_the_last_ones'_mean_is_given": "600 °C", "C left in broken ligands by its first dose": [3.5, 14, 14, 16, 18, 19, 23], "at_400_°C_where_the_cycles_give_no_growth": {"left_on_each_nm2": {"Si*": 13, "O*": 7.2, "cyclo[CCCHCHCH]*": 2.1}, "most_limiting_step": "CHCHCH* → C2H2* + CH*, in the dose and purge of Si2H6. Its barrier on the bare face is 1.60 eV. Made ten times faster both ways, it raises the growth a few cycles later from 0.00012 to 0.00026, the most of 1 tried that pile up no residue. Over the last 20 of 200 more cycles the mean growth is 0.0002 with that haste, and 5.7e-05 without."}}, "r²SCAN+rVV10": {"outcomes": {"50 to 300 °C": "no growth of NiSi, with solid Si3N4 favoured", "325 to 400 °C": "no growth of NiSi, with solid C favoured", "425 to 525 °C": "no growth of NiSi, with solid SiO2 favoured", "550 °C": "self-limited growth, off the film's composition, with solid SiO2 favoured", "575 °C": "no growth of NiSi, with solid C favoured", "600 to 650 °C": "self-limited growth, off the film's composition, with solid C favoured"}, "°C": [100, 150, 200, 250, 300, 350, 400], "Ni in a cycle": [0, 0, 0, 0.0053, 0.011, 0, 0], "Si in a cycle": [0, 0.024, 0, 0.011, 0.022, 0, 0], "Ni from the precursor alone, with no sink for its carbon": [0, 0, 0, 0, 0.015, 0, 0], "Ni from the precursor alone, if its residues can form solids, and its carbon graphite, with no barrier": [0, 0, 0, 0, 0.015, 0, 0], "still_changing_in_the_last_cycle": "75, 125, 175, 275 to 325 and 400 °C", "earlier_cycles_that_did_grow_where_the_last_doesn't,_if_ten_or_more": {"100 °C": 12, "125 °C": 10, "300 °C": 10, "325 °C": 13}, "where_the_layer_swings_from_cycle_to_cycle_so_that_the_last_ones'_mean_is_given": "525 to 550 °C", "C left in broken ligands by its first dose": [1.2, 14, 14, 16, 18, 19, 20], "at_400_°C_where_the_cycles_give_no_growth": {"left_on_each_nm2": {"Si*": 13, "O*": 8.0, "cyclo[CCCHCHCH]*": 1.9}, "most_limiting_step": "The face is still slowly filling with O, of which the doses remove less than they bring."}}, "optB88-vdW": {"outcomes": {"50 to 250 °C": "no growth of NiSi, with solid Si3N4 favoured", "275 to 475 °C": "no growth of NiSi, with solid SiO2 favoured", "500 to 525 °C": "self-limited growth, off the film's composition, with solid SiO2 favoured", "550 to 575 °C": "no growth of NiSi, with solid C favoured", "600 to 650 °C": "self-limited growth, off the film's composition, with solid C favoured"}, "°C": [100, 150, 200, 250, 300, 350, 400], "Ni in a cycle": [0.0053, 0, 0, 0.013, 0, 0, 0], "Si in a cycle": [0.0059, 0, 0, 0.027, 0, 0, 0], "Ni from the precursor alone, with no sink for its carbon": [0, 0, 0, 0.015, 0, 0, 0], "Ni from the precursor alone, if its residues can form solids, and its carbon graphite, with no barrier": [0, 0, 0, 0.015, 0, 0, 0], "still_changing_in_the_last_cycle": "50, 175 and 225 to 300 °C", "earlier_cycles_that_did_grow_where_the_last_doesn't,_if_ten_or_more": {"75 °C": 14, "300 °C": 10}, "where_the_layer_swings_from_cycle_to_cycle_so_that_the_last_ones'_mean_is_given": "600 °C", "C left in broken ligands by its first dose": [7.1, 14, 14, 16, 18, 20, 22], "at_400_°C_where_the_cycles_give_no_growth": {"left_on_each_nm2": {"Si*": 13, "O*": 7.8, "cyclo[CCCHCHCH]*": 1.9}, "most_limiting_step": "The face is still slowly filling with O, of which the doses remove less than they bring."}}, "RPBE": {"outcomes": {"50 to 325 °C": "no growth of NiSi, with solid Si3N4 favoured", "350 to 550 °C": "no growth of NiSi, with solid SiO2 favoured", "575 °C": "self-limited growth, off the film's composition, with solid SiC favoured", "600 °C": "no growth of NiSi, with solid C favoured", "625 to 650 °C": "self-limited growth, off the film's composition, with solid C favoured"}, "°C": [100, 150, 200, 250, 300, 350, 400], "Ni in a cycle": [0, 0, 0.017, 0, 0.013, 0.0061, 0], "Si in a cycle": [0, 0, 0.0069, 0.048, 0.027, 0.012, 0], "Ni from the precursor alone, with no sink for its carbon": [0, 0.011, 0, 0.011, 0.0073, 0.0072, 0], "Ni from the precursor alone, if its residues can form solids, and its carbon graphite, with no barrier": [0, 0.011, 0, 0.011, 0.0073, 0.0072, 0], "still_changing_in_the_last_cycle": "125, 225, 300 to 375 and 575 °C", "earlier_cycles_that_did_grow_where_the_last_doesn't,_if_ten_or_more": {"275 °C": 16, "300 °C": 12}, "C left in broken ligands by its first dose": [0.011, 0.55, 8.1, 14, 14, 15, 14], "at_400_°C_where_the_cycles_give_no_growth": {"left_on_each_nm2": {"Si*": 13, "O*": 6.6, "cyclo[CCCHCHCH]*": 0.93, "CHCHCH*": 0.073}, "most_limiting_step": "The face is still slowly filling with O, of which the doses remove less than they bring."}}, "rev-vdW-DF2, if every adsorbate crowds every other": {"50 to 250 °C": "no growth of NiSi, with solid Si3N4 favoured", "275 to 425 °C": "no growth of NiSi, with solid C favoured", "450 °C": "no growth of NiSi, with solid SiO2 favoured", "475 °C": "self-limited growth, off the film's composition, with solid C favoured", "500 °C": "self-limited growth, off the film's composition, with solid SiO2 favoured", "525 °C": "self-limited growth, off the film's composition, with solid C favoured", "550 °C": "unlimited growth, off the film's composition, with solid C favoured; the precursor by itself deposits more if its residues can form Ni3C (which is unstable to its elements at 300 °C, and so stands for an impure film)", "575 °C": "self-limited growth, off the film's composition, with solid C favoured; a dose converts or removes nearly all of the main solid within reach, so the amounts may depend on that assumed depth", "600 °C": "self-limited growth; a dose converts or removes nearly all of the main solid within reach, so the amounts may depend on that assumed depth", "625 to 650 °C": "self-limited growth, off the film's composition; a dose converts or removes nearly all of the main solid within reach, so the amounts may depend on that assumed depth"}}, "one_simulated_cycle": {"about": "The mean of the last 36 of the 100 cycles, which swing, of rev-vdW-DF2's simulation at 600 °C, on each nm². Only the largest amounts are given.", "doses": [{"dose": "NiCp(NO)", "gases_given_off_less_taken_up": {"NiCp(NO)(g)": -0.26, "CO(g)": 0.26, "HCN(g)": 0.17, "C2H2(g)": 0.14, "H2(g)": 0.072, "N2(g)": 0.047, "CpH(g)": 0.0069}, "left_after_its_purge": {"Si*": 12, "cyclo[CCCHCHCH]*": 3.8, "C2*": 0.2, "cyclo[CH(Si)CHCHCHCH]*": 0.12}, "change_in_solids": {"NiSi2(s)": 0.25}}, {"dose": "Si2H6", "gases_given_off_less_taken_up": {"H2(g)": 0.81, "Si2H6(g)": -0.26, "C2H2(g)": 0.11, "CpH(g)": 0.069}, "left_after_its_purge": {"Si*": 13, "cyclo[CCCHCHCH]*": 3.8, "C2*": 0.27}, "change_in_solids": {}}]}, "simulated_window_up_to_400_°C": {"rev-vdW-DF2": "none", "r²SCAN+rVV10": "none", "optB88-vdW": "none", "RPBE": "none", "agreement": "No functional has one.", "rev-vdW-DF2, if every adsorbate crowds every other": "none"}}